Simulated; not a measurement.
{"property": "capture of carriers at a defect's level", "host": "bixbyite In₂O₃", "formula": "In2O3", "space_group": "Ia-3", "defect": "Cd on a site of In", "symbol": "Cd_In", "level": "(0/-1)", "lies_on": "site 2 of In's 2 kinds (6 O at a mean 2.19 Å in the crystal)", "series": ["Capture at the levels of Cd_In in bixbyite In₂O₃", "Capture at the (0/-1) level of Cd_In in bixbyite In₂O₃, alone and with a neighbouring defect", "Capture at the (0/-1) level of defects on a site of In in bixbyite In₂O₃", "Capture at the (0/-1) level of Cd on a cation's site, in several hosts"], "method": "Every value is calculated by DFT, and not measured, in our plane-wave PAW DFT code. Each is under its method's name: the screened hybrid HSE06; DD-r²SCAN, which is r²SCAN with a share of 1/ε∞ = 0.232 of unscreened exact exchange; the middle-range hybrid HISS; or plain r²SCAN, whose gap is too narrow. The cell has 160 sites, on r²SCAN's lattice, with one mean-value k-point and smooth cutoffs centred on 510 eV (HSE06 and HISS) and 540 eV (DD-r²SCAN and r²SCAN). Each charge's start came from a search of many sites, shapes and spins in r²SCAN and HSE06. HSE06 relaxed those starts. To find two states that a downhill path joins, one charge's structure is then given the other charge and relaxed. Each method relaxed both states at those spins, and followed each along the line through the minima, with closed shells kept unpolarised. Lower electronic states were searched for at both minima's structures, and not at the other points. The points take a looser SCF tolerance than the default, which moved a test's energy by under 0.2 meV. Where the carrier leaves its orbital on the defect, the difference of the two curves is extended as a straight line. Levels have Kumagai and Oba's correction (Phys. Rev. B 89, 195205), and count from that method's own band edges. The ions beyond the cell are added, as a second vibration that a point charge displaces, to the relaxation energies, Huang–Rhys factors, light, barriers and cross-sections. Cross-sections follow Alkauskas, Yan and Van de Walle (Phys. Rev. B 90, 075202), on each method's anharmonic curves. All take HSE06's electron–phonon coupling with the bands within 26 meV of the edge, uncorrected for the cell's charge, and a point charge's Sommerfeld factor at HSE06's harmonic mean mass. That analysis is by our own code. There is no spin–orbit coupling, dispersion term, vibrational entropy or narrowing of the gap by vibrations.", "lab_check": {"result": "This kind missed most of the marks that were set before it was compared with measurements. Only its levels passed. The figures are HSE06's, mostly for Si, Ge and GaN, and no gate oxide or silicon nitride was checked.", "levels": "Passed in HSE06 and DD-r²SCAN, and missed in the other two. 55 of 57 were found, and missed by 0.13 eV on average (10% of the gap), and by up to 0.67. DD-r²SCAN's missed by 0.13, HISS's by 0.18 and r²SCAN's by 0.28. Differences within a host missed by 0.14 eV, which is 90% of their mean size, though those over 0.2 eV had the right sign in 93% of pairs. The only three in oxides (Ga₂O₃ and ZnO) were all about 0.4 eV too shallow (34 to 71% of their depth). HSE06's gaps of GaN and AlN are 8% too narrow, and the other hybrids' 5 to 16% too wide. Oxides' gaps may be further off.", "relaxation_energies": "Missed. 20 were too large by 0.17 eV on average (53% of the measured mean), as an offset and not a factor, and the other hybrids' were larger still. In GaN about 0.07 eV of that comes from how the measured ones are defined. Changes within a host were good to 28%, and those over 0.1 eV had the right sign in 96% of pairs. Ten phonon energies were 37% too low, largely as they leave out the ions beyond the cell.", "light": "Missed. All 16 energies were too low, by 0.45 eV on average (17%; DD-r²SCAN's missed by 12% and HISS's by 11%) and by up to 1.3 in ZnO, though changes over 0.2 eV within a host all had the right sign. Ten widths in GaN were within 11% on average, but their order was unreliable.", "cross_sections": "Missed badly. 30 of 44 got a value. The 16 that release under three times their relaxation energy were off by a median factor of 10, and by up to 10⁵. The other 14 were off by a median factor of about 6,000, and by up to 10¹⁰ or more, nearly all too low, as were all 7 at attractive centres.", "barriers": "Missed. The cross-sections' own had a value for only 11, which missed by 0.02 eV on average, or as much as their size. Of the 16 classical barriers on the curves, 8 were under 0.1 eV, and the rest were 0.12 to 2.3 eV. So a high barrier or a small cross-section here doesn't show that the real capture is slow."}, "known_error": "A random sample, of 69 levels of 25 defects, was repeated in HSE06 in a cell about twice as large, at one k-point. In gaps over 2 eV the levels moved by 0.3% of the gap on average, the relaxation energies by 1.5% of their mean and the barriers by 5% of theirs. In narrower gaps those were 1.3%, 7% and 27%, the last mostly in a few cases. Cross-sections typically moved under twofold, but at worst by over 10⁵ (in Ge). By the later, fuller set of those repeats, about one in nine distances between the minima, and one in seven Huang–Rhys factors, moved by 10% or more. Searching 26 crossings in all coordinates changed their barriers by about 20% of their mean, and lowered 5 by over 0.1 eV. In a small cell, VASP's HSE06 repeated 172 sums of the two relaxation energies to 0.3% of their mean in the wider gaps, and to 0.5% in the narrower. In one more it ended in another electronic state, and was 55% higher. A barrier that rests on an extended curve is rough. Searching 47 defects again, with three times the random moves, found a state that was over 0.1 eV lower at 5 of their 154 stable charges (3%), all in oxides.", "definitions": "Q is the mass-weighted distance along the straight line from the higher charge's minimum (x = 0) to the lower's (x = 1). A charge's relaxation energy is its energy at the other's structure above its own minimum. Its phonon energy is from the cell's curvature along Q about that minimum, and its Huang–Rhys factor counts the phonons in its relaxation. A barrier on the curves is the least classical energy at which the two states meet, with the carrier at its band's edge. Tunnelling or a crossing off the line can make a real activation energy far lower, and a repulsive centre's field adds to it. Marcus's is (released − λ)²/4λ, for the mean relaxation energy λ, where the two are within twofold. A capture is inverted if it releases more than the final charge's relaxation energy. Light's energies are vertical ones, between the level and that band's edge. They're given where they lie in the gap and both charges keep the carrier on the defect, and don't show that it glows. A width is at half height, for a Gaussian. It takes one vibration along the line for all those in the cell, and so is narrower than they would give wherever soft and stiff ones both take part. A cross-section is for direct capture by many phonons alone, into one final structure, and is the coefficient over √(3kT/m), with the density-of-states mass. It leaves out capture through excited or hydrogen-like states, other vibrations, Auger capture and light, so a real one can be far larger. The carrier is taken to be in its band, though many oxides trap holes by themselves. A host's atom between the sites, with an empty site beside it, has sometimes just swung aside by about 1 Å, with its bonds whole. A small v is a vacancy.", "notes_with_values_in_HSE06_unless_they_name_another_method": ["In this host HSE06 traps a hole with no defect, about 0.12 eV from its band's edge. So a defect binds one only by as much as its level is deeper than that."], "band_gap_eV": {"HSE06": 2.6, "DD-r²SCAN": 3.52, "HISS": 3.55, "r²SCAN": 1.67}, "level_above_valence_band_eV": {"HSE06": 0.88, "DD-r²SCAN": 1.25, "HISS": 1.04, "r²SCAN": 0.57}, "distance_between_the_minima_u½Å": {"HSE06": 1.51, "DD-r²SCAN": 1.55, "HISS": 1.64, "r²SCAN": 1.32}, "longest_move_of_an_atom_Å": {"HSE06": 0.1, "DD-r²SCAN": 0.1, "HISS": 0.1, "r²SCAN": 0.09}, "part_of_each_relaxation_energy_from_ions_beyond_the_cell_eV": 0.22, "states": [{"charge": 0, "net_spin_μB": 1, "structure_in_HSE06": "One Cd lies on a 6-fold site of In, with 6 O at 2.14 to 2.35 Å.", "relaxation_is_a_rough_one_from_an_extended_curve_in": "r²SCAN", "relaxation_energy_eV": {"HSE06": 0.55, "DD-r²SCAN": 0.59, "HISS": 0.64, "r²SCAN": 0.44}, "phonon_energy_meV": {"HSE06": 36, "DD-r²SCAN": 37, "HISS": 37, "r²SCAN": 34}, "Huang_Rhys_factor": {"HSE06": 12.0, "DD-r²SCAN": 13.0, "HISS": 14.0, "r²SCAN": 9.7}}, {"charge": -1, "net_spin_μB": 0, "structure_in_HSE06": "One Cd lies on a 6-fold site of In, with 6 O at 2.22 to 2.34 Å.", "relaxation_energy_eV": {"HSE06": 0.63, "DD-r²SCAN": 0.67, "HISS": 0.75, "r²SCAN": 0.52}, "phonon_energy_meV": {"HSE06": 38, "DD-r²SCAN": 39, "HISS": 40, "r²SCAN": 37}, "Huang_Rhys_factor": {"HSE06": 14.0, "DD-r²SCAN": 15.0, "HISS": 16.0, "r²SCAN": 11.0}}], "electron_capture": {"reaction": "Cd_In(0) + e⁻ → Cd_In(-1)", "centre": "neutral", "energy_released_eV": {"HSE06": 1.73, "DD-r²SCAN": 2.27, "HISS": 2.5, "r²SCAN": 1.1}, "Marcus's_barrier_eV": {"HSE06": 0.55, "DD-r²SCAN": 1.06, "HISS": 1.17, "r²SCAN": 0.2}, "emitted_light_eV": {"HSE06": 1.09, "DD-r²SCAN": 1.59, "HISS": 1.75, "r²SCAN": 0.58}, "its_width_at_0_K_eV": {"HSE06": 0.43, "DD-r²SCAN": 0.44, "HISS": 0.46, "r²SCAN": 0.4}, "absorbed_light_that_frees_the_carrier_eV": {"HSE06": 2.28, "DD-r²SCAN": 2.86, "HISS": 3.15}, "doubts_on_the_cross_section": "The coupling along the line is very weak, as it is where symmetry forbids it, so other vibrations, or a band just past the edge, may carry the capture.", "direct_multiphonon_cross_section_at_300_K_cm²": {"HSE06": 6.5e-24, "DD-r²SCAN": "under 1e-24", "HISS": "under 1e-24", "r²SCAN": 1.9e-21}, "in_HSE06": {"coupling_eV_per_u½Å": 0.0001, "coupling_taken_at": "Cd_In(-1)", "Sommerfeld_factor_at_300_K": 1.0, "coefficient_at_300_K_cm³_per_s": 1.6e-16, "cross_section_cm²": {"150 K": 1.4e-24, "450 K": 3.1e-23}, "its_activation_energy_near_300_K_eV": 0.09}}, "hole_capture": {"reaction": "Cd_In(-1) + h⁺ → Cd_In(0)", "centre": "attractive", "energy_released_eV": {"HSE06": 0.88, "DD-r²SCAN": 1.25, "HISS": 1.04, "r²SCAN": 0.57}, "barrier_rests_on_an_extended_curve_in": "HSE06, DD-r²SCAN, HISS and r²SCAN", "barrier_on_the_curves_eV": {"HSE06": 0.06, "HISS": 0.07, "r²SCAN": 0.01}, "Marcus's_barrier_eV": {"HSE06": 0.04, "DD-r²SCAN": 0.15, "HISS": 0.04, "r²SCAN": 0.0}, "emitted_light_eV": {"HSE06": 0.33, "DD-r²SCAN": 0.66, "HISS": 0.4}, "its_width_at_0_K_eV": {"DD-r²SCAN": 0.39}, "absorbed_light_that_frees_the_carrier_eV": {"HSE06": 1.51, "DD-r²SCAN": 1.93, "HISS": 1.79, "r²SCAN": 1.09}, "doubts_on_the_cross_section": "A value over 8.5e-15 cm² passes what s-wave scattering allows at 300 K, so it only shows that the capture is very fast.", "direct_multiphonon_cross_section_at_300_K_cm²": {"HSE06": 3.8e-14, "DD-r²SCAN": 1.4e-15, "HISS": 2.8e-14, "r²SCAN": 9e-14}, "its_range_among_the_hybrids_in_decades": 1.4, "in_HSE06": {"coupling_eV_per_u½Å": 0.014, "coupling_taken_at": "Cd_In(0)", "Sommerfeld_factor_at_300_K": 33.0, "coefficient_at_300_K_cm³_per_s": 2e-07, "cross_section_cm²": {"150 K": 5.9e-14, "450 K": 3.3e-14}, "its_activation_energy_near_300_K_eV": -0.01}}, "agreement_between_methods": {"the_level_lies": {"in the gap's lower half": "HSE06, DD-r²SCAN, HISS and r²SCAN"}, "the_lower_barrier_on_the_curves_is": {"the hole's": "HSE06, DD-r²SCAN, HISS and r²SCAN"}, "the_electron's_capture_is": {"inverted": "HSE06, DD-r²SCAN, HISS and r²SCAN"}, "the_hole's_capture_is": {"inverted": "HSE06, DD-r²SCAN, HISS and r²SCAN"}, "range_of_λ_among_the_hybrids_as_percent_of_its_mean": 17}, "atoms_in_HSE06": {"orbital_that_takes_the_carrier": "By Löwdin's projections at x = 0.5 and one k-point, which can make like atoms differ, it has 21% on O1 (mostly p), 21% on O2 (mostly p), 15% on O3 (mostly p), 14% on O4 (mostly p) and 8% on Cd1 (mostly d), and 4% on the half of the atoms that is furthest from the defect.", "bonds_and_near_distances_that_change_most_Å_from_0_to_-1": ["O1–O2 3.00 → 3.12", "O3–Cd1 2.254 → 2.343", "O4–Cd1 2.257 → 2.343", "O2–Cd1 2.141 → 2.222", "O1–Cd1 2.141 → 2.222", "O2–In1 2.214 → 2.147", "In2–O1 2.214 → 2.147"], "columns": "atom | place at x = 0, in Å from the defect's middle | move to x = 1, in Å | moments at x = 0 and 1, in μB | Bader charges likewise", "nearest_atoms": ["Cd1 | 0.00 0.00 0.00 | 0.00 0.02 0.00 | 0.10 0.00 | 1.39 1.32", "O1 | 1.13 -1.53 -0.99 | 0.04 -0.03 -0.04 | 0.24 0.00 | -1.17 -1.30", "O2 | -1.13 -1.53 0.98 | -0.04 -0.03 0.04 | 0.24 0.00 | -1.17 -1.30", "O3 | -1.20 1.26 1.43 | -0.06 0.06 0.06 | 0.15 0.00 | -1.22 -1.31", "O4 | 1.20 1.26 -1.44 | 0.06 0.06 -0.06 | 0.15 0.00 | -1.23 -1.31", "O5 | 1.65 0.89 1.41 | -0.01 0.01 0.00 | 0.00 0.00 | -1.30 -1.30", "O6 | -1.65 0.89 -1.41 | 0.01 0.01 0.00 | -0.01 0.00 | -1.30 -1.30", "In1 | -0.33 -2.85 2.56 | -0.02 0.01 -0.03 | 0.00 0.00 | 1.97 1.97", "In2 | 0.33 -2.85 -2.56 | 0.02 0.01 0.03 | 0.00 0.00 | 1.97 1.97"]}, "curves_in_HSE06": {"columns": "x | Q in u½Å | the cell's energy in eV above its own minimum, of Cd_In(0) | of Cd_In(-1). Brackets mark a point that the curve leaves out, as one charge's electrons are changing their state there or before it, and a dash one that wasn't obtained.", "points": ["-2.58 | -3.89 | 2.616 | (5.370)", "-1.92 | -2.90 | 1.413 | 3.651", "-1.29 | -1.94 | 0.611 | 2.198", "-0.64 | -0.97 | 0.147 | 1.116", "0.00 | 0.00 | 0.000 | 0.410", "0.25 | 0.38 | 0.021 | 0.230", "0.50 | 0.75 | 0.084 | 0.102", "0.75 | 1.13 | 0.187 | 0.025", "1.00 | 1.51 | 0.327 | 0.000", "1.59 | 2.40 | (0.763) | 0.138", "2.23 | 3.37 | (1.250) | 0.597", "2.89 | 4.36 | – | 1.398", "3.58 | 5.40 | – | 2.599"]}, "host_crystal": {"primitive_cell_Å": ["5.0785 5.0785 5.0785", "5.0785 -5.0785 -5.0785", "-5.0785 5.0785 -5.0785"], "supercell_matrix": [[-1, 1, 0], [-1, -1, -2], [-1, -2, -1]], "nearest_image_Å": 14.4, "means_over_directions_in_r²SCAN": {"optical_permittivity": 4.31, "static_permittivity": 10.5, "mean_longitudinal_optical_phonon_meV": 70}, "masses_of_one_band_and_valley_in_HSE06": {"electron": {"density_of_states": 0.22, "harmonic_mean": 0.22}, "hole": {"density_of_states": 5.0, "harmonic_mean": 4.4}}}, "run_times": ["HSE06 relaxation and search for lower electronic states in our DFT code, 3 runs (160 atoms): 22 to 26 s each on one H100.", "HSE06 in our DFT code: both charges' relaxations, the points of both curves, and the searches for lower electronic states (160 atoms): 193 s on one H100.", "HSE06 relaxation of the perfect supercell, and band edges in the primitive cell, in our DFT code (160 atoms): 18 s on one H200.", "HSE06 electron–phonon couplings with the band edges in our DFT code (160 atoms): 227 s on one H100.", "DD-r²SCAN in our DFT code: both charges' relaxations, the points of both curves, and the searches for lower electronic states (160 atoms): 254 s on one H100.", "DD-r²SCAN relaxation of the perfect supercell, and band edges in the primitive cell, in our DFT code (160 atoms): 17 s on one H100.", "HISS in our DFT code: both charges' relaxations, the points of both curves, and the searches for lower electronic states (160 atoms): 245 s on one H100.", "HISS relaxation of the perfect supercell, and band edges in the primitive cell, in our DFT code (160 atoms): 38 s on one H200.", "r²SCAN in our DFT code: both charges' relaxations, the points of both curves, and the searches for lower electronic states (160 atoms): 835 s on 32 vCPUs (AMD EPYC 9755).", "r²SCAN relaxation of the perfect supercell, and band edges in the primitive cell, in our DFT code (160 atoms): 28 s on 32 vCPUs (AMD EPYC)."]}